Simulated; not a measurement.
{"formula": "CuSn3As4", "space_group": "Pmn2_1", "property": "plasma frequency and Fermi velocity", "method": {"name": "r²SCAN+rVV10", "program": "The DFT code and BoltzTraP2 26.3.1", "known_error": "In our tests on 28 metals, its plasma frequencies missed the measured ones by 13% in the median and were mostly too high, most of all in the magnets Fe and FeSn, at 1.7 and 2.6 times the measured."}, "notes": ["BoltzTraP2 interpolated the bands from 240 irreducible k-points. The sums over the Fermi surface are at 300 K, without spin–orbit coupling. The plasma frequency is Drude's, unscreened. All electrons are taken to have one mean free path λ, which isn't calculated. Correlations that make electrons heavier are left out."], "values": {"plasma_frequency_eV": 3.26, "rms_fermi_velocity_1e5_m_per_s": 6.2, "resistivity_times_mean_free_path_1e-16_ohm_m2": 30.8, "lowest_plasma_frequency_eV": 1.64, "highest_plasma_frequency_eV": 5.14, "resistivity_times_mean_free_path_along_best_axis_1e-16_ohm_m2": 13.1, "resistivity_times_mean_free_path_along_worst_axis_1e-16_ohm_m2": 99.6}, "structure": {"cell": {"a": 8.894, "b": 6.991, "c": 6.755}, "sites": [["Cu", "2a", 0, 0.1741, 0], ["Sn", "2a", 0, 0.8147, 0.4931], ["Sn", "4b", 0.2492, 0.3257, 0.492], ["As", "2a", 0, 0.1695, 0.3492], ["As", "2a", 0, 0.8538, 0.886], ["As", "4b", 0.226, 0.313, 0.8833]], "relaxed_in": "r²SCAN+rVV10", "starting_structure": "a calculated one from the Alexandria database"}, "ground_state": {"method": "r²SCAN+rVV10", "program": "dft", "energy_above_hull_meV_per_atom": 68, "magnetic_order": "none"}, "notes_on_the_results": {"notes": ["The plasma frequency is 5.14 eV along a, 1.64 along c and 1.64 along b, with a root mean square of 3.26. On their own k-mesh, these sums have 0.28 states per eV and atom at the Fermi level.", "The resistivity times λ is 13.1 × 10⁻¹⁶ Ω m² along a, 91.6 along b and 99.6 along c, with a harmonic mean of 30.8."]}, "run_times": {"this_property": ["r²SCAN+rVV10 single point with band energies, 5 runs (16 atoms, 120 k-points): from 45 s (bands at 45 k-points) to 99 s (bands at 320 k-points) on 16 vCPUs (Intel Xeon), summing to 6.4 min.", "BoltzTraP2, band interpolation and Boltzmann transport, 3 runs (16 atoms, 6 bands): from 3 s (45 irreducible k-points) to 5 s (240 irreducible k-points) on 4 vCPUs (AMD EPYC), summing to 11 s.", "Together these used 1.7 vCPU-hours."]}}